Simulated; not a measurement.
{"material": "amorphous SiO₂/largely crystalline HfO₂ with an oxide layer of 75% Pr and 25% Zr", "family": "dipole layers between amorphous silica and largely crystalline hafnia", "design": {"dopant": "Zr", "codopant": "Pr", "share": 75}, "added_cations_1e14_per_cm2": {"Pr": 5.44, "Zr": 1.81}, "method": "Learned potentials made this structure. NEP89 quenched the two films, and PET-MAD relaxed them, and then, with every mass set to 25 u, melted the middle of the stack at 5000 K, held it at 3200 K for 4.5 ps, cooled it to 1400 K in 9 ps and then to 100 K, and relaxed it. r²SCAN in our DFT code at 500 eV (PAW, Γ point, dipole correction) then relaxed it for up to 12 steps, towards 0.12 eV/Å. Atoms tagged 0 stayed where the potentials put them, and those tagged 2 moved as one body. The undoped stacks' and crystalline oxides' values were calculated beforehand in our DFT code, with the same PAW files. A threshold shift is the vacuum step of a blank, which is the same stack with a layer of HfO₂, less this stack's. The learned potential is poor for open 4f shells, so it melted La in place of Pr, and only the DFT relaxation tells the two apart. There Pr is trivalent, with its 4f electrons held in the core, so their levels are left out of the gap.", "check_against_measurements": "This method missed its check: for six elements, differences between mean shifts were 0.32 V off, where 0.25 was allowed and predicting no change gives 0.44. That supports a large change's direction, and not its size. The other quantities are unchecked. No measured shift was compared for Pr. No measured shift was compared for Zr.", "limits": "There is no silicon channel, gate metal or fixed charge, and the layer was put at the interface by hand. The potentials have no explicit long-range electrostatics. PET-MAD's energies favour large dipoles more than r²SCAN's do, so it probably exaggerates differences between layers. The slab's free faces can set its gap. The melt's height is fixed by an assumed volume for each oxide, which the added thickness mostly repeats.", "note": "This is one small glass. Its step scatters from glass to glass by 0.6 to 1.2 V, depending on the layer, so only the mean of many is a prediction. A state's shares are as our DFT code divides it among the atoms, and another division would give other shares.", "caution": "Some of these results are doubtful; see the notes after them.", "zero_of_the_shifts": "The blank only adds HfO₂ to HfO₂, which should shift nothing, yet its vacuum step lies 0.26 ± 0.05 V from that of the stack with no layer, for an unknown cause. So the zero of these shifts is unsure by about that much, and those from the blank were mostly more negative than the measured ones.", "threshold_shift_of_all_cells_V": {"mean": -0.411, "standard_error": 0.062, "cells": 128, "mean_from_the_stack_with_no_layer": -0.146}, "r2SCAN": {"vacuum_step_hafnia_less_silica_eV": -1.021, "slab_gap_eV": 4.382, "highest_filled_state_shares": {"Si": 0.0, "O": 0.95, "Hf": 0.05, "Pr": 0.0, "Zr": 0.0}, "lowest_empty_state_shares": {"Si": 0.02, "O": 0.36, "Hf": 0.07, "Pr": 0.09, "Zr": 0.45}, "threshold_shift_V": -0.672, "largest_force_left_eV_per_angstrom": 0.083, "dopants": {"Pr": {"effective_coordination_number": 5.3, "oxygen_bond_angstrom": 2.408, "share_of_its_oxygens_on_Si": 0.54, "share_of_its_oxygens_on_Hf": 0.58}, "Zr": {"effective_coordination_number": 6.06, "oxygen_bond_angstrom": 2.154, "share_of_its_oxygens_on_Si": 0.45, "share_of_its_oxygens_on_Hf": 0.73}}, "Si_O_Si_bridges": 39, "oxygens_on_one_Si": 18, "O_O_bonds": 0}, "structure_from_the_learned_potentials": {"cell_angstrom": [10.5, 10.5, 29.0], "elements": "Si O O O O O Si O O O O O Si Si O Si O O O Si O O O Si O Si Si Si O O Si Si O Si Si Si O O O Si Si O Si O O Si O O O O O Si O Si O O O O Si O Si O Si O O O O O O O O O O O O O O O Hf Hf O O O O O Hf Hf Hf Hf O O O O O O O Hf O Hf Hf O Hf O Hf Hf O O O O O Hf O O O O O O Hf O O O Hf O O Hf Hf O Hf O O Hf O Hf Hf O Hf O O O O O O Hf Hf O Pr O O Zr Pr O O Pr O O Pr O Zr Pr O O O Pr O O", "tags": "110111110011111110000100100001110110001000001000001010101010001011100111111222121221212111212211212222212221112112122112121111122212212211122211111111111111111111111", "positions_angstrom": [[9.129, 1.672, 11.477], [1.712, 4.525, 12.595], [5.498, 1.942, 7.595], [4.02, 7.574, 14.102], [6.293, 6.33, 13.781], [3.611, 7.726, 9.857], [2.516, 6.745, 9.226], [3.248, 3.913, 14.934], [8.62, 5.064, 6.495], [3.021, 6.167, 7.801], [2.537, 0.86, 11.941], [0.771, 8.971, 14.376], [4.946, 8.445, 10.412], [7.139, 5.086, 13.154], [6.847, 9.628, 16.499], [7.393, 5.53, 19.249], [6.106, 9.115, 13.95], [2.45, 4.68, 5.592], [6.457, 4.384, 7.824], [3.416, 8.642, 6.056], [3.221, 0.674, 7.235], [8.246, 5.774, 9.069], [1.993, 8.897, 6.852], [6.089, 3.212, 6.772], [10.188, 5.188, 10.836], [8.752, 9.887, 7.117], [2.376, 6.126, 6.286], [6.188, 8.374, 7.607], [5.011, 3.895, 5.769], [3.81, 1.659, 9.713], [1.129, 5.547, 11.488], [3.925, 0.88, 11.15], [9.232, 0.253, 5.818], [8.804, 6.037, 10.576], [9.985, 8.077, 14.853], [0.744, 7.982, 7.378], [3.233, 3.182, 7.587], [9.786, 8.64, 7.289], [1.132, 7.621, 8.938], [7.53, 5.58, 7.611], [8.826, 3.444, 6.396], [0.48, 1.343, 7.435], [0.002, 1.269, 5.875], [3.533, 9.895, 5.026], [2.194, 5.56, 10.246], [3.462, 3.5, 5.988], [7.404, 2.807, 5.925], [4.726, 8.61, 6.989], [8.807, 0.345, 8.436], [3.287, 2.171, 5.081], [9.198, 7.205, 18.133], [3.953, 1.818, 8.136], [9.083, 0.137, 11.907], [2.821, 0.724, 5.628], [5.458, 7.709, 11.752], [9.991, 2.781, 5.468], [5.028, 1.632, 12.102], [9.069, 2.975, 7.938], [5.455, 7.716, 13.392], [6.768, 6.92, 7.189], [9.789, 1.638, 8.495], [0.836, 6.633, 6.448], [6.458, 2.226, 12.537], [7.237, 9.408, 6.943], [4.547, 9.944, 10.803], [10.029, 1.864, 10.093], [9.822, 2.507, 12.709], [3.229, 7.18, 5.375], [1.272, 0.677, 5.114], [9.067, 7.593, 10.795], [6.115, 3.785, 12.977], [6.059, 8.467, 9.225], [2.362, 3.484, 18.835], [3.628, 5.444, 20.293], [2.439, 9.156, 16.46], [10.042, 5.395, 23.925], [1.985, 5.4, 23.964], [7.553, 3.652, 22.156], [8.992, 2.601, 14.647], [0.837, 0.145, 23.545], [8.812, 8.391, 13.767], [10.079, 3.644, 21.968], [1.986, 8.894, 23.965], [8.905, 8.851, 20.19], [4.786, 5.406, 23.906], [10.241, 0.111, 19.844], [3.417, 8.899, 22.43], [2.789, 3.083, 16.697], [2.481, 5.646, 18.564], [1.802, 5.015, 16.767], [4.788, 1.906, 23.908], [1.291, 7.277, 18.289], [10.079, 7.146, 21.968], [4.828, 7.151, 21.948], [6.135, 2.066, 19.188], [0.778, 10.301, 18.043], [8.67, 5.402, 22.452], [8.64, 0.282, 18.377], [8.669, 1.902, 22.452], [0.837, 7.147, 23.547], [7.555, 7.154, 22.157], [6.078, 0.154, 23.54], [4.787, 8.904, 23.904], [2.396, 8.987, 18.597], [0.838, 3.646, 23.547], [2.299, 0.146, 22.147], [4.827, 3.65, 21.952], [3.759, 8.946, 20.311], [3.827, 7.284, 18.333], [6.788, 6.946, 18.63], [6.079, 3.653, 23.539], [3.926, 10.436, 18.21], [8.679, 5.63, 20.246], [7.227, 5.404, 23.969], [3.829, 1.882, 20.374], [2.301, 3.65, 22.15], [10.042, 8.902, 23.924], [0.761, 10.291, 16.061], [9.004, 1.974, 20.318], [1.989, 1.896, 23.964], [9.394, 8.931, 16.148], [6.079, 7.154, 23.537], [0.985, 8.937, 20.15], [4.558, 2.018, 16.321], [5.114, 7.311, 19.834], [0.467, 3.28, 19.98], [6.222, 9.168, 19.471], [3.418, 1.899, 22.433], [7.23, 1.906, 23.974], [7.551, 0.156, 22.158], [4.592, 3.62, 19.717], [7.227, 8.905, 23.97], [3.417, 5.401, 22.432], [5.008, 0.293, 19.816], [2.298, 7.149, 22.145], [8.669, 8.905, 22.451], [0.109, 3.463, 15.238], [0.822, 5.368, 19.804], [6.05, 5.158, 20.077], [4.826, 0.152, 21.951], [10.047, 1.896, 23.921], [10.077, 0.142, 21.965], [10.331, 7.224, 19.817], [8.097, 2.25, 18.451], [9.59, 0.698, 14.997], [2.258, 6.14, 14.457], [8.014, 4.505, 14.419], [7.607, 4.442, 18.062], [7.837, 9.941, 14.756], [5.895, 3.785, 15.955], [1.114, 1.489, 20.196], [7.843, 2.481, 16.398], [9.88, 5.107, 16.854], [1.166, 6.95, 12.3], [7.101, 1.473, 13.869], [0.007, 8.926, 11.74], [1.956, 1.392, 15.756], [7.906, 8.812, 18.208], [4.421, 10.207, 15.947], [7.579, 2.234, 11.356], [10.421, 6.572, 15.116], [9.984, 3.159, 18.254], [1.726, 2.468, 13.454], [4.399, 4.306, 17.737], [7.798, 5.438, 11.742]]}, "structure_after_r2SCAN": {"cell_angstrom": [10.5, 10.5, 29.0], "elements": "Si O O O O O Si O O O O O Si Si O Si O O O Si O O O Si O Si Si Si O O Si Si O Si Si Si O O O Si Si O Si O O Si O O O O O Si O Si O O O O Si O Si O Si O O O O O O O O O O O O O O O Hf Hf O O O O O Hf Hf Hf Hf O O O O O O O Hf O Hf Hf O Hf O Hf Hf O O O O O Hf O O O O O O Hf O O O Hf O O Hf Hf O Hf O O Hf O Hf Hf O Hf O O O O O O Hf Hf O Pr O O Zr Pr O O Pr O O Pr O Zr Pr O O O Pr O O", "tags": "110111110011111110000100100001110110001000001000001010101010001011100111111222121221212111212211212222212221112112122112121111122212212211122211111111111111111111111", "positions_angstrom": [[9.148, 1.682, 11.432], [1.731, 4.692, 12.515], [5.498, 1.942, 7.595], [4.215, 7.74, 14.054], [6.43, 6.388, 13.727], [3.618, 7.854, 9.774], [2.56, 6.803, 9.201], [3.424, 3.983, 14.577], [8.62, 5.064, 6.495], [3.021, 6.167, 7.801], [2.595, 0.802, 11.909], [0.91, 9.055, 13.984], [4.987, 8.457, 10.384], [7.3, 5.184, 13.05], [7.045, 9.701, 16.09], [7.584, 5.634, 18.824], [6.296, 9.196, 13.593], [2.45, 4.68, 5.592], [6.457, 4.384, 7.824], [3.416, 8.642, 6.056], [3.221, 0.674, 7.235], [8.278, 5.785, 9.021], [1.993, 8.897, 6.852], [6.089, 3.212, 6.772], [10.266, 5.307, 10.713], [8.752, 9.887, 7.117], [2.376, 6.126, 6.286], [6.188, 8.374, 7.607], [5.011, 3.895, 5.769], [3.824, 1.608, 9.7], [1.194, 5.67, 11.369], [3.993, 0.869, 11.144], [9.232, 0.253, 5.818], [8.891, 6.16, 10.468], [10.167, 8.121, 14.51], [0.744, 7.982, 7.378], [3.233, 3.182, 7.587], [9.786, 8.64, 7.289], [1.151, 7.651, 8.938], [7.53, 5.58, 7.611], [8.826, 3.444, 6.396], [0.48, 1.343, 7.435], [0.002, 1.269, 5.875], [3.533, 9.895, 5.026], [2.303, 5.576, 10.178], [3.462, 3.5, 5.988], [7.404, 2.807, 5.925], [4.726, 8.61, 6.989], [8.807, 0.345, 8.436], [3.287, 2.171, 5.081], [9.395, 7.286, 17.732], [3.953, 1.818, 8.136], [9.061, 0.19, 12.008], [2.821, 0.724, 5.628], [5.471, 7.57, 11.634], [9.991, 2.781, 5.468], [5.06, 1.746, 12.035], [9.069, 2.975, 7.938], [5.603, 7.758, 13.257], [6.768, 6.92, 7.189], [9.789, 1.638, 8.495], [0.836, 6.633, 6.448], [6.53, 2.305, 12.404], [7.237, 9.408, 6.943], [4.684, 9.944, 10.891], [10.102, 1.768, 10.076], [9.895, 2.618, 12.531], [3.229, 7.18, 5.375], [1.272, 0.677, 5.114], [9.143, 7.723, 10.562], [6.275, 3.877, 12.863], [6.1, 8.5, 9.212], [2.546, 3.56, 18.429], [3.817, 5.521, 19.894], [2.63, 9.21, 16.057], [10.249, 5.473, 23.507], [2.192, 5.479, 23.546], [7.76, 3.731, 21.738], [9.167, 2.677, 14.483], [1.044, 0.223, 23.127], [8.985, 8.368, 13.425], [10.286, 3.723, 21.549], [2.193, 8.972, 23.546], [9.116, 8.931, 19.783], [4.994, 5.485, 23.488], [10.458, 0.188, 19.437], [3.624, 8.978, 22.011], [2.994, 3.133, 16.328], [2.697, 5.735, 18.16], [2.013, 5.122, 16.381], [4.995, 1.984, 23.489], [1.494, 7.36, 17.879], [10.286, 7.225, 21.55], [5.035, 7.23, 21.529], [6.325, 2.172, 18.808], [0.989, 10.39, 17.645], [8.877, 5.481, 22.034], [8.836, 0.366, 17.995], [8.876, 1.981, 22.034], [1.044, 7.226, 23.128], [7.762, 7.233, 21.738], [6.285, 0.233, 23.121], [4.994, 8.982, 23.485], [2.607, 9.064, 18.174], [1.046, 3.724, 23.128], [2.506, 0.225, 21.728], [5.034, 3.728, 21.533], [3.965, 9.031, 19.897], [4.042, 7.363, 17.923], [6.982, 7.05, 18.22], [6.286, 3.732, 23.121], [4.156, 10.478, 17.789], [8.866, 5.714, 19.827], [7.434, 5.482, 23.551], [4.023, 1.957, 19.953], [2.508, 3.728, 21.731], [10.249, 8.981, 23.506], [0.98, 10.353, 15.678], [9.214, 2.04, 19.939], [2.196, 1.974, 23.546], [9.587, 8.997, 15.781], [6.286, 7.232, 23.118], [1.2, 9.021, 19.743], [4.728, 2.076, 15.975], [5.32, 7.411, 19.42], [0.675, 3.356, 19.576], [6.431, 9.267, 19.065], [3.626, 1.977, 22.014], [7.437, 1.984, 23.556], [7.758, 0.234, 21.739], [4.798, 3.7, 19.331], [7.434, 8.984, 23.552], [3.624, 5.48, 22.014], [5.203, 0.376, 19.398], [2.506, 7.228, 21.726], [8.876, 8.983, 22.032], [0.31, 3.479, 15.034], [0.989, 5.445, 19.342], [6.248, 5.251, 19.658], [5.033, 0.231, 21.532], [10.254, 1.974, 23.502], [10.284, 0.221, 21.547], [10.534, 7.323, 19.409], [8.287, 2.312, 18.107], [9.79, 0.786, 14.71], [2.445, 6.229, 14.231], [8.213, 4.61, 14.28], [7.804, 4.565, 17.619], [8.067, 10.014, 14.325], [6.093, 3.863, 15.683], [1.321, 1.567, 19.796], [7.956, 2.479, 16.113], [10.1, 5.244, 16.582], [1.295, 7.121, 12.067], [7.199, 1.545, 13.694], [0.117, 9.038, 11.52], [2.171, 1.445, 15.354], [8.095, 8.907, 17.783], [4.658, 10.252, 15.526], [7.619, 2.254, 11.188], [10.644, 6.636, 14.796], [10.152, 3.239, 17.885], [1.81, 2.585, 13.241], [4.573, 4.422, 17.367], [7.904, 5.584, 11.644]]}, "notes_on_the_results": {"known_limit": "Where our DFT code holds a lanthanide's 4f shell in the core, it uses pslibrary's PAW files with an added f projector. That projector was set by agreement with VASP, so a repeat in VASP isn't wholly independent. "}, "run_times": ["melt and quench of 2 cells with the learned potential PET-MAD, 64 runs (165 atoms): 2,134 to 5,197 s each on 4 vCPUs (AMD EPYC, Intel Xeon).", "r²SCAN relaxation in our DFT code, 128 runs (165 atoms): 143 to 984 s each on 16 vCPUs (AMD EPYC, Intel Xeon).", "HSE06 single point in our DFT code, 4 runs (165 atoms): 661 to 1,002 s each on 16 vCPUs (AMD EPYC, Intel Xeon)."]}